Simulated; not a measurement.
{"formula": "Sr2CoRuO6", "space_group": "C2/m", "property": "refractive index and optical absorption", "method": {"name": "r²SCAN+U by independent particles, moved to HSE06's gap, without excitons, local fields, phonons or spin–orbit coupling", "program": "dft", "known_error": "We have no test on magnets, and in our tests on 54 other crystals with direct gaps over 1.2 eV, it missed the refractive index measured below the gap by 3% on average."}, "notes": ["The onsets share the error of HSE06's gap. In our tests on 44 magnetic insulators of 3d metals, HSE06 missed the measured gap, mostly an edge of absorption, by 0.7 eV on average, and was usually too wide.", "The remaining notes are on the crystal's structure and ground state.", "A non-collinear magnetic order, of which none was calculated, may be lower.", "r²SCAN+U can choose the wrong magnetic order, or give one to a crystal that really has none.", "With a U, an order of the d orbitals can distort a crystal far more than it really does."], "caution": "Some of these results are doubtful; see the notes after them.", "structure": {"cell": {"a": 7.563, "b": 8.01, "c": 5.456, "beta": 133.59}, "sites": [["Sr", "4g", 0, 0.2493, 0], ["Co", "2c", 0, 0, 0.5], ["Ru", "2d", 0, 0.5, 0.5], ["O", "4h", 0, 0.2575, 0.5], ["O", "4i", 0.2135, 0, 0.4365], ["O", "4i", 0.2884, 0, 0.0131]], "relaxed_in": "r²SCAN+U (U = 2.3 eV on Co)", "starting_structure": "a calculated one from the Materials Project"}, "values": {"refractive_index_at_long_wavelengths": 2.58, "electronic_permittivity": 6.64, "refractive_index_at_589_nm": 2.99, "refractive_index_at_589_nm_by_polarisation": {"along b": 2.67, "nearly perpendicular to the ab plane": 2.69, "at 3° from a": 3.52}, "birefringence_at_long_wavelengths": 0.359, "birefringence_at_589_nm": 0.849, "abbe_number": null, "onset_of_direct_absorption_at_1_per_μm_eV": 2.43, "onset_above_band_gap_eV": 0.27, "onset_of_direct_absorption_at_10_per_μm_eV": 2.48, "direct_absorption_at_589_nm_per_μm": 0, "efficiency_of_an_ideal_solar_cell_0.5_μm_thick_by_direct_absorption_percent": 12.8}, "ground_state": {"method": "r²SCAN+U", "program": "dft", "energy_above_hull_meV_per_atom": 0, "magnetic_order": "antiferromagnetic", "kind_of_order_is_decided_in_this_method": false}, "notes_on_the_results": {"notes": ["Every transition is moved up by 1.46 eV, which makes the least direct gap 2.17 eV, as in HSE06. That is also its band gap, to within 0.02 eV.", "The transition across r²SCAN+U's least direct gap is forbidden or nearly so: its Kane energy 2|p|²/m is under 0.01 eV. No transition at that point up to 3.0 eV higher has a mean Kane energy of 1 eV.", "Some polarisation reaches 1 per μm at 2.42 eV, and at 2.66 eV all of them do, a spread of 0.24 eV. The first polarisation lies along a and the last nearly perpendicular to the ab plane, 87° apart.", "Up to 9 eV, the mean ε₂, smoothed by 0.1 eV, has peaks of 7.3 at 2.7 eV, 5.4 at 3.3 eV, 9.5 at 4.2 eV and 5.5 at 6.6 eV.", "The mean index rises by 0.9172 from 656 to 486 nm, for an Abbe number of 2.2, which doesn't count, since the crystal absorbs at or near those wavelengths.", "Sunlight (AM1.5G) offers 11.4 mA/cm² above the band gap of 2.16 eV, of which a film 500 nm thick on a mirror, with no reflection at its front, absorbs 7.5. With only the radiative loss of a perfect absorber with that gap, a film's efficiency would be 12.8%. That is as uncertain as the absorption near the edge.", "The shift exceeds the gap that it corrects, so the strength of the absorption near the edge is uncertain. Where that absorption is strong, the index is uncertain too, even at long wavelengths. In a magnet one shift for all transitions is crude, and those within an ion's own shell, which colour many such crystals, are missing.", "HSE06 can hold up moments and open a false gap in a compound of a 4d or 5d metal that is really a metal, as many ruthenates and molybdates are.", "The remaining notes are on the crystal's structure and ground state.", "The crystal's relaxation began in space group R-3 with 10 atoms in the primitive cell, and didn't keep that symmetry.", "The crystal has moments on Ru, which has no U, and in our tests on such compounds the gap in r²SCAN+U was typically a third of HSE06's.", "The ground state leaves out spin–orbit coupling, which is strong on Ru, and can change or remove the moments, and with them the order and any gap."]}, "run_times": {"this_property": ["HSE06 single point with band energies (20 atoms, 36 k-points, bands at 8 k-points, spin-polarised): 40 s on 16 vCPUs (AMD EPYC).", "r²SCAN+U single point with independent-particle optics (20 atoms, 216 k-points, 108-point k-mesh for the optics, 184 bands, k·p interpolation between the k-points, spin-polarised): 1.9 min on 16 vCPUs (AMD EPYC).", "r²SCAN+U single point with independent-particle optics (20 atoms, 216 k-points, 1 k-point for the optics, 66 empty bands, spin-polarised): 1.9 min on 16 vCPUs (AMD EPYC).", "Together these used 72 vCPU-minutes."]}}